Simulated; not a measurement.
{"formula": "Ba2GdMoO6", "space_group": "C2/m", "property": "magnetic ordering temperature, exchange couplings and magnons", "method": {"name": "r²SCAN+U (U = 2.7 eV on Mo) fit to collinear orders' energies, with a classical Monte Carlo", "program": "The DFT code and UppASD 6.0.2", "known_error": "On oxides and fluorides with a U it was mostly too low, and came within a quarter of the measured ordering temperature for 7 of 9 in our first test but only 1 of 11 in a second, where it gave 0.1 to 2 times the measured one, and it was far too high for a ferromagnetic iodide."}, "notes": ["These values belong to the calculated collinear order, which may well not be the real one, and another order would have others.", "The couplings are from the energies of collinear orders, with the relaxed crystal held. 23 runs were made, in cells of up to 20 atoms. The k-meshes have 64 to 125 points.", "The model leaves out anisotropy, which can hold a collinear order against a small gain.", "The Curie–Weiss temperature is much rougher than an ordering temperature, and can have the wrong sign where couplings compete.", "A coupling's neighbours are the number of such pairs that an atom of its first site has, on average.", "With a U the couplings and magnons may still be too strong. Classical spins order too low, which can hide that in the temperature.", "The remaining notes are on the crystal's structure and ground state.", "The gap in r²SCAN+U may be too narrow, but a U on Mo or W can also open a gap in a crystal that is really a metal.", "r²SCAN+U can choose the wrong magnetic order, or give one to a crystal that really has none."], "caution": "Some of these results are doubtful; see the notes after them.", "values": {"neel_temperature_K": null, "mean_field_temperature_K": null, "curie_weiss_temperature_K": -3.6, "model_keeps_the_order": false, "magnon_bandwidth_meV": null, "mean_spins_with_what_they_induce_μB": {"Gd": 7.0, "Mo": 1.0}, "chief_couplings": [{"pair": "Gd–Mo", "distance_Å": 4.17, "neighbours": 2, "spins": "parallel", "J_meV": 0.76}, {"pair": "Gd–Mo", "distance_Å": 4.25, "neighbours": 2, "spins": "parallel", "J_meV": -1.25}, {"pair": "Gd–Mo", "distance_Å": 4.28, "neighbours": 2, "spins": "opposed", "J_meV": -1.27}, {"pair": "Gd–Mo", "distance_Å": 7.33, "neighbours": 4, "spins": "opposed", "J_meV": 0.01}, {"pair": "Gd–Gd", "distance_Å": 5.95, "neighbours": 4, "spins": "parallel", "J_meV": 0.03}, {"pair": "Gd–Gd", "distance_Å": 5.98, "neighbours": 4, "spins": "opposed", "J_meV": 0.03}, {"pair": "Gd–Gd", "distance_Å": 6.03, "neighbours": 4, "spins": "opposed", "J_meV": 0.01}, {"pair": "Gd–Gd", "distance_Å": 8.34, "neighbours": 2, "spins": "parallel", "J_meV": 0.01}, {"pair": "Mo–Mo", "distance_Å": 5.95, "neighbours": 2, "spins": "parallel", "J_meV": 0.06}, {"pair": "Mo–Mo", "distance_Å": 5.95, "neighbours": 2, "spins": "parallel", "J_meV": -0.02}, {"pair": "Mo–Mo", "distance_Å": 5.98, "neighbours": 4, "spins": "opposed", "J_meV": 0.17}, {"pair": "Mo–Mo", "distance_Å": 6.03, "neighbours": 4, "spins": "opposed", "J_meV": -3.65}, {"pair": "Mo–Mo", "distance_Å": 8.34, "neighbours": 2, "spins": "parallel", "J_meV": -0.2}]}, "structure": {"cell": {"a": 8.336, "b": 8.566, "c": 5.948, "beta": 134.45}, "sites": [["Ba", "4g", 0, 0.2516, 0], ["Gd", "2c", 0, 0, 0.5], ["Mo", "2d", 0, 0.5, 0.5], ["O", "4h", 0, 0.2642, 0.5], ["O", "4i", 0.2419, 0, 0.438], ["O", "4i", 0.2963, 0, 0.0289]], "relaxed_in": "r²SCAN+U (U = 2.7 eV on Mo)", "starting_structure": "a calculated one from the Materials Project"}, "ground_state": {"method": "r²SCAN+U", "program": "dft", "energy_above_hull_meV_per_atom": 0, "magnetic_order": "antiferromagnetic"}, "notes_on_the_results": {"notes": ["They are fitted to E = −Σ J e·e over pairs of unit vectors, so a positive J favours parallel spins. There are 14 couplings, out to 8.3 Å, which take in those of longer bonds. The fit has no separate term for one bond within that reach. The fit misses the energies by 0.01 meV per spin, where those energies span 12 meV per spin. One of the orders lies 0.24 meV per spin below the calculated order.", "All of one atom's couplings add up to: Gd +1.51, Mo +15.1 meV. In such a sum each counts as positive where it favours this order. In the model, parallel spins lie 9.4 meV per spin above this order, with the structure held.", "Cooled in UppASD, the model ends in another collinear order, 0.24 meV per spin below this order. That gain is 5.4% of the cooled state's energy. In that state the Gd–Mo pairs at 4.25 Å that are parallel in this order have a mean cosine of −1.00, and the Gd–Mo pairs at 4.28 Å that are opposed in this order have a mean cosine of +1.00.", "In a classical Monte Carlo (UppASD) the cooled state orders at 19 K, against 59 K in mean field. Since that state isn't the collinear order that was calculated, neither of its temperatures is given as a value.", "With the same couplings, quantum spins that all had one S would have mean-field and Curie–Weiss temperatures (S + 1)/S times as large as these classical ones. But the model's moments differ in size, and if the real spins do too, no such factor holds.", "The remaining notes are on the crystal's structure and ground state.", "The crystal's relaxation began in space group P-1 with 10 atoms in the primitive cell, and ended within 0.03 Å of the higher symmetry of space group C2/m."]}, "run_times": {"this_property": ["r²SCAN+U single point, 23 runs (spin-polarised): from 11 s (10 atoms, 5×5×5 k-mesh) to 29 s (20 atoms, 75 k-points) on 16 vCPUs, summing to 7.7 min.", "UppASD, classical Heisenberg Monte Carlo temperature scan with the model's ground state (4 spins and 48 couplings per cell, supercells of some thousands of spins): 49 s on 16 vCPUs (AMD EPYC).", "Together these used 2.3 vCPU-hours."]}}